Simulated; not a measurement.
{"formula": "CsTmZnTe3", "space_group": "Cmcm", "property": "relaxed structure and ground state", "method": {"name": "r²SCAN", "program": "our DFT code", "spin_orbit_shift_from": {"band gap": "r²SCAN+SOC in VASP"}, "in_general": "The crystal is relaxed with density functional theory in our DFT code, a plane-wave PAW code, using r²SCAN, a meta-GGA functional, with spin. DFT starts from a learned potential's guess (PET-MAD or PET-OMat) where that lies near the starting structure, and from the starting structure too where the guess goes far. A few collinear magnetic orders are tried wherever a moment survives, and the relaxation keeps the starting symmetry unless such an order lowers it. All this is at 0 K, for perfectly ordered crystals, without zero-point energy, spin–orbit coupling, a Hubbard U or long-range dispersion forces.", "caveats": ["Tm's empty 4f level may really lie below the conduction band, and narrow the gap.", "The edges weren't searched for, so the gap with spin–orbit coupling may be narrower.", "Holding 4f in the core leaves false steps in formation energy. Beyond La's own error against measurement, our sesquioxides in plain r²SCAN are bound too weakly by 0.4 eV for each Pr, 0.25 for Nd and 0.1 for Sm, and too strongly by up to 0.1 for Tb to Er and 0.2 for Tm.", "The steps are smaller in alloys. The energy above competing phases mostly cancels these steps. A frozen 4f shell overstates the lanthanides' contraction. In our r²SCAN tests against measured cells, insulators' volumes were typically 2% too large with Pr or Nd and 1 to 2% too small with Dy to Tm, against 0.5% too large with Y, La or Lu.", "Our PAW files hold the 4f electrons of Tm in the core, as those of a trivalent ion, so its 4f moments and levels are left out unless a method treats that shell by name."]}, "notes": ["Tm is calculated as trivalent, with its 4f electrons held in the core, so their moment and levels are left out. Its PAW file is pslibrary's, regenerated by Quantum ESPRESSO 7.5's atomic code with an added f projector that was set by agreement with VASP.", "Holding 4f in the core leaves false steps in formation energy. Beyond La's own error against measurement, our sesquioxides in plain r²SCAN are bound too weakly by 0.4 eV for each Pr, 0.25 for Nd and 0.1 for Sm, and too strongly by up to 0.1 for Tb to Er and 0.2 for Tm. Gd's and Lu's, with 4f in the valence, are 0.15 and 0.2 too weak on that scale. The steps are smaller in alloys. The energy above competing phases mostly cancels these steps. A frozen 4f shell overstates the lanthanides' contraction. In our r²SCAN tests against measured cells, insulators' volumes were typically 2% too large with Pr or Nd and 1 to 2% too small with Dy to Tm, against 0.5% too large with Y, La or Lu. Tm's empty 4f level may really lie below the conduction band, and narrow the gap."], "structure": {"cell": {"a": 4.378, "b": 17.109, "c": 11.591}, "sites": [["Cs", "4c", 0, 0.2541, 0.25], ["Tm", "4a", 0, 0, 0], ["Zn", "4c", 0, 0.538, 0.25], ["Te", "4c", 0, 0.9422, 0.25], ["Te", "8f", 0, 0.3816, 0.5564]], "relaxed_in": "r²SCAN", "starting_structure": "a measured one from the Crystallography Open Database", "before_relaxation": {"space_group": "Cmcm", "cell": {"a": 4.347, "b": 16.712, "c": 11.516}, "sites": [["Cs", "4c", 0, 0.2551, 0.25], ["Tm", "4a", 0, 0, 0], ["Zn", "4c", 0, 0.5396, 0.25], ["Te", "4c", 0, 0.9411, 0.25], ["Te", "8f", 0, 0.3784, 0.5545]]}}, "values": {"volume_Å3_per_atom": 36.17, "density_g_per_cm3": 5.74, "band_gap_eV": 1.78, "least_direct_gap_eV": 1.78, "band_gap_with_spin_orbit_eV": 1.54, "magnetic_order_without_4f_moments": "none"}, "measured": ["Measured at 153 K: a = 4.347 Å, b = 16.712 Å and c = 11.516 Å (Yao et al., Inorganic Chemistry, 2004; COD 4312037). The relaxed volume is 3.8% larger. In the measured cell, the relaxed fractional coordinates put every atom within 0.06 Å of its measured place."], "notes_on_the_results": {"notes": ["Relaxed CsTmZnTe₃: space group Cmcm, 12 atoms in the primitive cell, 36.17 Å³ per atom, 5.74 g/cm³", "Neighbours: Cs has 8 Te (2 at 3.89, 4 at 3.90 and 2 at 4.17 Å). Tm has 6 Te (4 at 3.05 and 2 at 3.06 Å) [TmTe₆ octahedron]. Zn has 4 Te (2 at 2.63 and 2 at 2.74 Å) [ZnTe₄ tetrahedron, angles 106 to 117°]. Te1 has 2 Zn at 2.74 Å (106° apart), 2 Tm at 3.06 Å and 2 Cs at 3.89 Å. Te2 has 1 Zn at 2.63 Å, 2 Tm at 3.05 Å and 3 Cs (2 at 3.90 and 1 at 4.17 Å). The shortest Tm–Zn distance is 3.69 Å.", "Formation energy: −1.302 eV per atom, from bcc Cs (space group Im-3m), hcp Tm (space group P6_3/mmc; taken without spin, though weak 5d moments would lower it by about 25 meV per atom), hcp Zn (space group P6_3/mmc) and trigonal Te (space group P3_121).", "Magnetism: no moments survive from a start with parallel spins. Tm's 4f moment is left out, since its 4f electrons are held in the core.", "Band gap (r²SCAN): 1.78 eV, direct, at Γ.", "Band gap in VASP's r²SCAN, with spin–orbit coupling: 1.53 eV, against 1.77 eV without it. The edges weren't searched for, so the gap with it may be narrower. The same change would take the gap in our DFT code's r²SCAN to 1.54 eV, and leave it direct, or nearly so.", "In VASP's r²SCAN the coupling raises the formation energy by 0.013 eV per atom, which would take the value in our DFT code's r²SCAN to −1.289."]}, "run_times": {"this_calculation": ["Our DFT code, r²SCAN single point (12 atoms, 24 k-points, spin-polarised): 21 s on 4 vCPUs (Intel Xeon).", "Our DFT code, r²SCAN relaxation (12 atoms, 24 k-points, 6 steps): 23 s on 4 vCPUs (Intel Xeon).", "Our DFT code, r²SCAN relaxation (12 atoms, 120 k-points, 3 steps): 14 s on 16 vCPUs (Intel Xeon).", "Our DFT code, r²SCAN single point with band energies (12 atoms, 24 k-points, bands at 48 k-points): 10 s on 16 vCPUs (AMD EPYC).", "Our DFT code, r²SCAN single point with band energies (12 atoms, 24 k-points, bands at 4 k-points): 10 s on 4 vCPUs (Intel Xeon)."]}}